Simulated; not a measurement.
{"formula": "Ba2ScTaO6", "space_group": "Fm-3m", "property": "point defect", "of": {"defect": "W on Ta's site"}, "method": {"name": "r²SCAN supercell at one k-point, searched from several starting structures in PBEsol, relaxed in VASP, given its energies by single points in our DFT code, corrected for its size, and set against HSE06's band edges", "program": "VASP 6.6.1 for the supercells' structures, with our DFT code for their energies, our DFT code for the band edges and the permittivity, and pydefect 0.10.1 for the correction", "known_error": "Twenty donors' levels were 0.15 eV from measured ones on average, but the seven deeper than 0.1 eV were 0.4 off and the worst 1.4; formation energies were 0.5 eV off for Schottky and Frenkel pairs, nearly all in halides, and a like calculation of neutral oxygen vacancies was 0.8 eV off. All those tests but the oxygen vacancies' had VASP's energies for the supercells, and not our DFT code's. The cells weren't relaxed again in our DFT code, which would usually change the energies only slightly. A capture's relaxation and emission peak are more sensitive to that."}, "notes": ["Spin–orbit coupling is left out, though it is strong in the 5d shell of W, so any level or spin that involves that shell is less sure.", "The remaining notes are on the crystal's structure and ground state.", "In a wide-gap oxide of Ti, V, Nb, Ta, Mo or W, the gap in r²SCAN is typically 0 to 15% below the measured edge of absorption, by our tests."], "caution": "Some of these results are doubtful; see the notes after them.", "structure": {"cell": {"a": 8.237}, "sites": [["Ba", "8c", 0.25, 0.25, 0.25], ["Sc", "4a", 0, 0, 0], ["Ta", "4b", 0.5, 0.5, 0.5], ["O", "24e", 0.2574, 0, 0]], "relaxed_in": "r²SCAN", "starting_structure": "a calculated one from the Materials Project"}, "values": {"host_band_gap_eV": 4.66, "stable_charges": [1, 0, -1, -2], "further_charges_may_be_stable": true, "transition_levels": [{"charges": "+1/0", "above_valence_band_eV": 3.86, "below_conduction_band_eV": 0.8}, {"charges": "0/-1", "above_valence_band_eV": 4.14, "below_conduction_band_eV": 0.52}, {"charges": "-1/-2", "above_valence_band_eV": 4.36, "below_conduction_band_eV": 0.29}], "formation_energy_with_fermi_level_at_valence_band_top_eV": {"+1": -3.42, "0": 0.43, "-1": 4.58, "-2": 8.94, "-3": 14.44}, "formation_energy_with_fermi_level_in_mid_gap_eV": -1.09, "growth_for_these_energies": {"favours_the_defect": "most", "chemical_potentials_from_elements_at_0_K_eV": {"W": 0.0, "Ta": -3.18}, "in_equilibrium_with": ["elemental W", "solid Ba₆Sc₂W₃O₁₈ (structure by analogy)", "solid Ba₃Sc₂WO₉ from our own calculations"]}, "unpaired_electrons": {"+1": 0, "0": 1, "-1": 2, "-2": 3}, "capture_of_a_carrier": {"charge_before": 0, "captures": "hole", "zero_phonon_line_eV": 3.86, "relaxation_energy_eV": null, "mean_phonon_energy_meV": null, "huang_rhys_factor": null, "classical_barrier_to_nonradiative_capture_eV": null, "emission_peak_if_radiative_eV": null, "emission_width_at_300_K_eV": null}}, "ground_state": {"method": "r²SCAN", "program": "our DFT code", "energy_above_hull_meV_per_atom": 0, "magnetic_order": "none"}, "notes_on_the_results": {"notes": ["Charges from +1 to −3 were calculated, in a supercell of 60 atoms whose images lie 10.1 Å apart. There, at one mean-value k-point, away from Γ, VASP relaxed 18 defect structures with PBEsol, and then, with r²SCAN, the best at each charge that the defect held. A relaxation stops, often at its first step in the second functional, once it is predicted to gain under 4 meV more in the first or 8 meV in the second, and that gain is counted. One that runs out of steps may have up to 50 meV left. The size correction (after Kumagai and Oba) uses a static permittivity of 38.", "Aligned by the mean electrostatic potential, HSE06's valence-band top lies 0.72 eV below r²SCAN's, and its conduction-band bottom 0.35 eV above r²SCAN's, whose gap is 3.59 eV with the supercell's settings. These values leave out spin–orbit coupling, which narrows the ground state's gap by 0.07 eV. Unless it is said below, a deep level stays put while those edges move, so its depth changes by that edge's shift.", "The formation energies and levels are from single points in our DFT code with r²SCAN, at the same k-point, on the structures that VASP relaxed: the perfect cell's and the defect's at charges of +1, 0, −1, −2 and −3. The elements' energies are our DFT code's too, as the chemical potentials are. The structures, the spins, the orbitals that decide which states count and the relaxation that follows a capture are VASP's. So are r²SCAN's own gap and band edges above, and the energy by which the perfect crystal traps a carrier, which therefore compares only roughly with the energies here.", "At a charge of +1, it has 6 O at 1.94 Å, where Ta had 6 O at 2.00 Å. At a charge of 0, with one unpaired electron and 76% of the atoms' spin on one W, it has 6 O at 1.93 to 2.02 Å, where Ta had 6 O at 2.00 Å. At a charge of −1, with two unpaired electrons and 79% of the atoms' spin on one W, it has 6 O at 2.01 to 2.08 Å, where Ta had 6 O at 2.00 Å. At a charge of −2, with three unpaired electrons and 76% of the atoms' spin on one W, it has 6 O at 2.07 Å, where Ta had 6 O at 2.00 Å.", "At a charge of 0 the defect can capture a hole from the valence-band top, which frees 3.86 eV. The energy that the atoms then give to phonons is too sensitive to the small forces that were left on the initial structure, so it isn't given, and nor is what follows from it. Any error in HSE06's gap passes into these energies. Transitions within W's own d or f shells weren't calculated. The hole is taken from its band's edge, though by this method it first traps itself in this crystal, by 0.33 eV, which would lower the zero-phonon line by as much.", "Where W has a partly filled d or f shell, its levels are less sure, since r²SCAN misplaces such a shell. At a charge of −3 a state with two unpaired electrons lay lowest in PBEsol, but had some of its charge in a band. So the one that was kept, with no unpaired electrons, may be an excited state, and that charge more stable than it seems. That near the conduction-band bottom, and at so high a charge, (−1/−2) may not lie in the gap at all, given the error of the correction for the cell's size.", "O₂ is taken as no richer than at 1000 K and 1 bar, and all else is at 0 K. With the Fermi level less than 3.42 eV above the valence-band top, or less than 0.19 eV below the conduction-band bottom, its energy is below zero, so it would form until it had pushed the Fermi level back.", "At a charge of −3, where it isn't stable, the last carriers may be the band's own, which only so small a cell holds near the defect. The level (−1/−2) lies inside r²SCAN's own conduction band, and would leave the gap if it moved with that edge to HSE06's. The charge −1 is stable by only 0.11 eV, which is within this method's error, so it may not be stable at all. Each charge's spin was chosen at a k-point that splits degenerate levels, and in PBEsol unless another came close there, so a higher one may be the true one. Only the nearest neighbours are listed, so longer bonds may be left out. In such a compound of Ta, HSE06's gap may be too wide as well as too narrow, and the levels' depths err with it. The edges' error also passes into the formation energies of charged states, and of those with a shallow or localised carrier."]}, "run_times": {"this_property": ["Our DFT code, HSE06 single point (10 atoms, 4×4×4 k-mesh): 11 s on 16 vCPUs (AMD EPYC).", "Our DFT code, r²SCAN single point with band energies (10 atoms, 5×5×5 k-mesh, bands at 4 k-points): 7 s on 4 vCPUs (AMD EPYC).", "Our DFT code, r²SCAN DFPT Γ-point phonons, permittivity and Born charges with their ground state (10 atoms, 4×4×4 k-mesh, further k-points of its own for the field's response): 33 s on 4 vCPUs (AMD EPYC).", "pydefect, finite-size charge corrections, 23 runs: 2 to 5 s each on 4 vCPUs (Intel Xeon), summing to 69 s.", "Our DFT code, r²SCAN single point, 6 runs (60 atoms, 1 k-point): from 6 s to 32 s (spin-polarised, charged cell) on 4 vCPUs (Intel Xeon), summing to 2.4 min.", "Its runs, timed or not, include those on the perfect crystal, and any on an element, but not those behind its hull of competing phases."]}}